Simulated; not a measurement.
{"material": "amorphous Zr₀.₉Ti₀.₁O₂ on monolayer MoSe₂", "family": "amorphous insulators on monolayer channels", "design": {"channel": "MoSe2", "host": "Zr", "guest": "Ti", "share": 0.1, "nitrogen": 0}, "what": "one periodic stack of amorphous Zr₀.₉Ti₀.₁O₂ and monolayer MoSe₂, with two interfaces", "formula": "Mo12Ti4Zr36H8O84Se24", "method": "A stack is periodic, with one perfect trigonal prismatic sheet of 12 formula units between the two faces of a film of the insulator. The film was melted and quenched alone by the learned potential PET-MAD, with every mass set to 25 u, and four hydrogens on each face, which extra anions balance (two H₂O in an oxide). Restraints kept it within 21 Å, the anions apart, and each hydrogen on an anion near its face. That potential, with D3's dispersion, laid the sheet on the film and set the stack's height. Then r²SCAN+rVV10 relaxed its atoms for up to about eight steps at Γ, and r²SCAN at one other k-point lined up the sheet and the film's middle by the potentials at their atoms. The insulator's edges are medians over 6 cells of the glass alone, which PET-MAD quenched and r²SCAN relaxed. They are from PBE0 with 1/ε∞ of exact exchange, in one snapshot of PET-MAD's zero-point and 300 K vibrations. The sheet is cut from the 2H crystal, as r²SCAN+rVV10 relaxes that. Its edges are the free sheet's in HSE06, each moved as spin–orbit coupling moves r²SCAN's. The code is our DFT code, but for the crystal, the spin–orbit shifts and the glass's ε∞, which are VASP's.", "check_against_measurements": {"summary": "This method failed its check, against 20 barriers for holes by photoemission on MoS₂ and WS₂ of one or more layers. A change of insulator was 1.31 eV off (root mean square), where 0.5 was allowed and predicting no change gives 1.28. The values were 1.0 eV off, and the worst, one each of TiO₂ and ZnO, 2.5 eV. Three changes of channel on silica were 0.95 eV off, against 0.57. Six conduction edges by internal photoemission were from 0.4 eV too low to 1.4 eV too high. These figures are from before hydrogen was tethered to the anions in the melt. The channel's gap, which the barrier for electrons subtracts, is unchecked, as are the density, the permittivity and the bonds.", "properties": {}}, "caveats": ["The barriers rest on the dipoles of the film's faces, which the potential and the assumed amount of hydrogen set, and the standard errors leave that out. The potential feels no long-range field, and nothing keeps a film unpolarised. So a stack's barriers are for the film's middle, between faces whose own can differ by 2 eV. An insulator that is grown on a sheet may meet it quite differently, and its screening of the sheet's gap isn't included.", "A stack has a gap if r²SCAN gives it over 0.3 eV at its one k-point. The others are averaged in, and the mean is unsound if they are the majority.", "By our own rule, a cell is partly crystallised if its cations' strongest Bragg peak is over half a perfect crystal's. Glassy ones have 0.15 to 0.4 of it, and some lie between.", "The hybrid's gaps of these glasses can miss those of real films by about 2 eV either way. Silica's is 9.9 eV against a measured 8.9 (Afanas'ev and Stesmans, 2000).", "The quick quench leaves defects in some films, such as molecules of water, or silicon with under four anions."], "this_stack": {"electron_barrier_ev": 1.474, "hole_barrier_ev": 2.252, "r2scan_gap_at_one_k_point_ev": 1.982}, "mean_of_all_stacks": {"electron_barrier_ev": 1.371, "hole_barrier_ev": 2.355, "percent_with_a_gap": 100.0}, "partly_crystallised": false, "strongest_bragg_peak_of_the_cations": 0.229, "closest_pair_across_without_hydrogen": {"atoms": "Se–O", "angstrom": 3.01}, "hydrogens_on_no_anion": 0, "oxygens_with_two_or_more_hydrogens": 0, "quench_ps": 14.4, "structure_from_learned_potential": {"lattice_angstrom": [[11.46, 0.0, 0.0], [-5.73, 9.924, 0.0], [0.0, 0.0, 22.815]], "sites_fractional": [["Mo", 0.1599, 0.6731, 0.0865], ["Se", 0.8282, 0.3402, 0.0124], ["Se", 0.8255, 0.3392, 0.1582], ["Mo", 0.3274, 0.0068, 0.0848], ["Se", 0.9948, 0.6743, 0.0137], ["Se", 0.9921, 0.6729, 0.1583], ["Mo", 0.1608, 0.1732, 0.0847], ["Se", 0.8287, 0.8401, 0.012], ["Se", 0.8258, 0.8389, 0.1574], ["Mo", 0.3262, 0.5054, 0.0848], ["Se", 0.9944, 0.1742, 0.0125], ["Se", 0.9939, 0.1715, 0.1579], ["Mo", 0.4928, 0.8386, 0.0846], ["Se", 0.1574, 0.5055, 0.015], ["Se", 0.1606, 0.5058, 0.1586], ["Mo", 0.4931, 0.3401, 0.0833], ["Se", 0.1605, 0.0059, 0.0124], ["Se", 0.1608, 0.0068, 0.1574], ["Mo", 0.6599, 0.673, 0.0839], ["Se", 0.3256, 0.3397, 0.0112], ["Se", 0.3276, 0.3395, 0.1566], ["Mo", 0.8289, 0.0063, 0.0847], ["Se", 0.4919, 0.6721, 0.0115], ["Se", 0.4933, 0.6724, 0.1564], ["Mo", 0.661, 0.174, 0.0846], ["Se", 0.3254, 0.8383, 0.0127], ["Se", 0.3286, 0.8411, 0.1578], ["Mo", 0.8271, 0.5062, 0.085], ["Se", 0.4937, 0.1723, 0.0116], ["Se", 0.495, 0.1756, 0.1557], ["Mo", 0.994, 0.8402, 0.0855], ["Se", 0.6619, 0.507, 0.0113], ["Se", 0.6592, 0.5067, 0.1559], ["Mo", 0.9927, 0.3386, 0.0863], ["Se", 0.6609, 0.0062, 0.0122], ["Se", 0.6613, 0.0057, 0.1562], ["Zr", 0.6844, 0.5232, 0.4806], ["O", 0.352, 0.1583, 0.8041], ["Zr", 0.0805, 0.4867, 0.3844], ["O", 0.1032, 0.8263, 0.8347], ["O", 0.2482, 0.7331, 0.5585], ["O", 0.1541, 0.63, 0.7927], ["O", 0.1424, 0.8768, 0.5979], ["O", 0.8956, 0.9356, 0.5151], ["O", 0.9692, 0.6, 0.6275], ["O", 0.0026, 0.0127, 0.7816], ["Zr", 0.2039, 0.5508, 0.5154], ["Zr", 0.5177, 0.1346, 0.7772], ["Zr", 0.6307, 0.682, 0.3369], ["O", 0.0855, 0.3567, 0.3323], ["Zr", 0.3535, 0.782, 0.7802], ["O", 0.381, 0.4515, 0.681], ["Zr", 0.4698, 0.5213, 0.5795], ["Zr", 0.0034, 0.6954, 0.5471], ["Zr", 0.1945, 0.4657, 0.8104], ["Zr", 0.3452, 0.2905, 0.7381], ["O", 0.3476, 0.0928, 0.473], ["Zr", 0.5297, 0.6267, 0.7248], ["Zr", 0.9099, 0.192, 0.3603], ["O", 0.6901, 0.8127, 0.4097], ["O", 0.9384, 0.3269, 0.4317], ["O", 0.0119, 0.1504, 0.606], ["O", 0.6964, 0.8193, 0.7526], ["O", 0.7525, 0.4073, 0.6761], ["Zr", 0.7075, 0.4592, 0.7597], ["O", 0.4925, 0.5106, 0.2808], ["Zr", 0.6358, 0.9794, 0.3011], ["Zr", 0.8591, 0.1824, 0.6283], ["Zr", 0.8677, 0.8073, 0.7388], ["Zr", 0.4983, 0.7758, 0.4431], ["O", 0.4592, 0.9478, 0.5974], ["O", 0.0888, 0.9461, 0.394], ["O", 0.5092, 0.8922, 0.3744], ["O", 0.1548, 0.0839, 0.5517], ["O", 0.351, 0.1578, 0.2836], ["O", 0.5539, 0.6951, 0.6307], ["Zr", 0.8908, 0.8701, 0.425], ["O", 0.4544, 0.9288, 0.4815], ["O", 0.3834, 0.6097, 0.7823], ["Zr", 0.8344, 0.3422, 0.5008], ["Zr", 0.3057, 0.944, 0.5431], ["O", 0.9714, 0.5501, 0.8895], ["Zr", 0.0272, 0.154, 0.5092], ["O", 0.8582, 0.7217, 0.5878], ["Zr", 0.1733, 0.8052, 0.4051], ["Zr", 0.1705, 0.36, 0.6355], ["O", 0.8361, 0.0797, 0.2899], ["O", 0.4135, 0.1477, 0.5797], ["O", 0.6112, 0.5086, 0.3923], ["O", 0.5834, 0.4317, 0.6107], ["O", 0.8882, 0.9063, 0.6574], ["O", 0.1418, 0.8316, 0.4876], ["O", 0.7854, 0.4798, 0.5447], ["O", 0.2355, 0.7083, 0.6854], ["O", 0.6978, 0.4525, 0.292], ["Ti", 0.9972, 0.646, 0.8236], ["Ti", 0.7727, 0.5478, 0.6269], ["O", 0.8475, 0.1608, 0.5301], ["O", 0.4711, 0.3983, 0.4967], ["Zr", 0.1874, 0.9778, 0.777], ["O", 0.0335, 0.6437, 0.3608], ["Zr", 0.0939, 0.0056, 0.6404], ["O", 0.1118, 0.3547, 0.5414], ["Zr", 0.5051, 0.3447, 0.3149], ["O", 0.5341, 0.4806, 0.7725], ["O", 0.4839, 0.8082, 0.7087], ["Zr", 0.6659, 0.9781, 0.7261], ["Zr", 0.3657, 0.4403, 0.4296], ["Zr", 0.3793, 0.7523, 0.6287], ["O", 0.338, 0.9425, 0.7591], ["O", 0.6163, 0.8013, 0.2805], ["O", 0.6275, 0.8637, 0.5179], ["O", 0.2187, 0.5281, 0.8928], ["O", 0.526, 0.0509, 0.2676], ["O", 0.7145, 0.2247, 0.5907], ["O", 0.7318, 0.6275, 0.694], ["O", 0.0193, 0.5387, 0.5028], ["O", 0.517, 0.2796, 0.7176], ["O", 0.496, 0.2233, 0.3799], ["O", 0.8379, 0.6582, 0.8013], ["Zr", 0.274, 0.121, 0.3936], ["Zr", 0.6245, 0.0298, 0.5414], ["O", 0.3249, 0.9697, 0.3728], ["O", 0.3754, 0.7977, 0.868], ["O", 0.3084, 0.3265, 0.5851], ["O", 0.407, 0.5988, 0.4999], ["O", 0.7759, 0.4313, 0.4341], ["O", 0.6671, 0.3036, 0.8104], ["O", 0.1972, 0.4435, 0.4384], ["Ti", 0.0298, 0.178, 0.7626], ["O", 0.2216, 0.2255, 0.4615], ["O", 0.706, 0.1239, 0.3714], ["O", 0.9899, 0.2881, 0.8182], ["O", 0.577, 0.9917, 0.7974], ["O", 0.4495, 0.618, 0.3836], ["O", 0.8704, 0.6972, 0.4647], ["Zr", 0.0488, 0.5433, 0.6954], ["O", 0.2587, 0.0971, 0.6955], ["O", 0.8678, 0.1357, 0.7192], ["O", 0.8294, 0.7306, 0.3487], ["Zr", 0.7544, 0.8303, 0.5792], ["O", 0.2482, 0.6821, 0.4283], ["O", 0.9934, 0.3796, 0.6355], ["O", 0.6446, 0.1776, 0.4817], ["O", 0.0552, 0.8557, 0.7128], ["Ti", 0.3259, 0.2161, 0.529], ["O", 0.2954, 0.5538, 0.6004], ["O", 0.333, 0.3156, 0.3617], ["O", 0.8847, 0.3966, 0.3316], ["O", 0.7069, 0.9805, 0.6225], ["O", 0.6044, 0.117, 0.6978], ["O", 0.6457, 0.6446, 0.5335], ["O", 0.142, 0.4368, 0.7191], ["O", 0.1368, 0.2098, 0.697], ["O", 0.9175, 0.5131, 0.7601], ["O", 0.9515, 0.083, 0.4203], ["Zr", 0.5726, 0.2422, 0.638], ["Zr", 0.5272, 0.0742, 0.4102], ["Zr", 0.8192, 0.5405, 0.3588], ["O", 0.2109, 0.2964, 0.7993], ["H", 0.8958, 0.4008, 0.2896], ["H", 0.4057, 0.5049, 0.2818], ["H", 0.2899, 0.1479, 0.2523], ["H", 0.4459, 0.0587, 0.2711], ["H", 0.2786, 0.6253, 0.8972], ["H", 0.9091, 0.2935, 0.8128], ["H", 0.0444, 0.5356, 0.9025], ["H", 0.464, 0.8576, 0.8832]]}, "structure_after_r2scan": {"lattice_angstrom": [[11.46, 0.0, 0.0], [-5.73, 9.924, 0.0], [0.0, 0.0, 22.815]], "sites_fractional": [["Mo", 0.1497, 0.7149, 0.0929], ["Se", 0.815, 0.3785, 0.0196], ["Se", 0.8194, 0.3822, 0.1656], ["Mo", 0.3179, 0.0486, 0.0937], ["Se", 0.984, 0.7139, 0.0191], ["Se", 0.9823, 0.7134, 0.1655], ["Mo", 0.1497, 0.2142, 0.0912], ["Se", 0.818, 0.8812, 0.0184], ["Se", 0.8168, 0.8793, 0.1645], ["Mo", 0.3156, 0.5464, 0.0909], ["Se", 0.9834, 0.2141, 0.0184], ["Se", 0.9846, 0.2143, 0.1648], ["Mo", 0.4819, 0.8787, 0.0926], ["Se", 0.1486, 0.5488, 0.0198], ["Se", 0.1501, 0.5467, 0.1649], ["Mo", 0.4839, 0.3822, 0.0918], ["Se", 0.1516, 0.0466, 0.0195], ["Se", 0.148, 0.0476, 0.1647], ["Mo", 0.6501, 0.7148, 0.0909], ["Se", 0.3169, 0.3804, 0.018], ["Se", 0.3149, 0.3801, 0.1638], ["Mo", 0.8188, 0.047, 0.092], ["Se", 0.4822, 0.7142, 0.0182], ["Se", 0.4812, 0.7099, 0.1638], ["Mo", 0.6507, 0.2147, 0.094], ["Se", 0.3166, 0.8819, 0.0202], ["Se", 0.3165, 0.8804, 0.1662], ["Mo", 0.8176, 0.5472, 0.0918], ["Se", 0.4846, 0.2139, 0.0205], ["Se", 0.4851, 0.2188, 0.1664], ["Mo", 0.9829, 0.8796, 0.0919], ["Se", 0.6509, 0.5474, 0.0184], ["Se", 0.6524, 0.5504, 0.1636], ["Mo", 0.9831, 0.38, 0.0919], ["Se", 0.6498, 0.0475, 0.0207], ["Se", 0.6516, 0.0442, 0.1651], ["Zr", 0.6885, 0.5123, 0.4783], ["O", 0.3562, 0.1486, 0.8004], ["Zr", 0.0835, 0.4753, 0.3821], ["O", 0.1033, 0.8183, 0.8306], ["O", 0.2503, 0.7226, 0.5555], ["O", 0.1595, 0.6223, 0.7925], ["O", 0.1444, 0.8674, 0.5938], ["O", 0.8975, 0.9246, 0.5133], ["O", 0.9735, 0.589, 0.6245], ["O", 0.0079, 0.0038, 0.778], ["Zr", 0.2088, 0.541, 0.5122], ["Zr", 0.5221, 0.1239, 0.7738], ["Zr", 0.6326, 0.6675, 0.3346], ["O", 0.0907, 0.3467, 0.3297], ["Zr", 0.3621, 0.7737, 0.78], ["O", 0.3857, 0.4432, 0.6781], ["Zr", 0.4732, 0.5116, 0.5766], ["Zr", 0.0072, 0.6834, 0.5431], ["Zr", 0.1972, 0.4557, 0.8097], ["Zr", 0.3494, 0.2822, 0.7359], ["O", 0.3466, 0.0812, 0.4711], ["Zr", 0.5327, 0.616, 0.7222], ["Zr", 0.9189, 0.1795, 0.3585], ["O", 0.6939, 0.802, 0.4068], ["O", 0.9453, 0.3125, 0.4301], ["O", 0.0163, 0.1425, 0.6045], ["O", 0.7007, 0.8087, 0.7493], ["O", 0.7572, 0.3962, 0.6737], ["Zr", 0.7115, 0.4492, 0.7566], ["O", 0.4928, 0.4931, 0.281], ["Zr", 0.6454, 0.9737, 0.299], ["Zr", 0.8611, 0.1725, 0.6249], ["Zr", 0.8715, 0.7961, 0.7359], ["Zr", 0.5008, 0.7665, 0.4395], ["O", 0.4624, 0.938, 0.5934], ["O", 0.0884, 0.9303, 0.3912], ["O", 0.5108, 0.8788, 0.3697], ["O", 0.1572, 0.075, 0.5485], ["O", 0.323, 0.1249, 0.2902], ["O", 0.5602, 0.6854, 0.6282], ["Zr", 0.8922, 0.8569, 0.4235], ["O", 0.4589, 0.9211, 0.4766], ["O", 0.3868, 0.5994, 0.7808], ["Zr", 0.8375, 0.33, 0.4973], ["Zr", 0.309, 0.9346, 0.539], ["O", 0.9777, 0.55, 0.8904], ["Zr", 0.0317, 0.1442, 0.5069], ["O", 0.8612, 0.7092, 0.586], ["Zr", 0.1726, 0.7912, 0.4014], ["Zr", 0.174, 0.3507, 0.6329], ["O", 0.8433, 0.0701, 0.2868], ["O", 0.416, 0.1378, 0.577], ["O", 0.6168, 0.5011, 0.3924], ["O", 0.5886, 0.4216, 0.6076], ["O", 0.8915, 0.895, 0.6541], ["O", 0.1458, 0.8197, 0.4841], ["O", 0.7914, 0.4687, 0.542], ["O", 0.2376, 0.6977, 0.6827], ["O", 0.6914, 0.4318, 0.2899], ["Ti", 0.0021, 0.6379, 0.822], ["Ti", 0.7784, 0.5381, 0.6239], ["O", 0.8504, 0.1491, 0.5281], ["O", 0.4754, 0.3875, 0.4948], ["Zr", 0.1917, 0.9689, 0.7731], ["O", 0.0326, 0.627, 0.3578], ["Zr", 0.0973, 0.9953, 0.6368], ["O", 0.1152, 0.3447, 0.5382], ["Zr", 0.4969, 0.3161, 0.3085], ["O", 0.5364, 0.4692, 0.7699], ["O", 0.4862, 0.796, 0.7059], ["Zr", 0.6695, 0.9659, 0.7215], ["Zr", 0.3721, 0.4305, 0.4263], ["Zr", 0.3811, 0.7435, 0.6258], ["O", 0.3408, 0.9307, 0.7575], ["O", 0.6227, 0.7948, 0.2803], ["O", 0.6293, 0.8528, 0.5151], ["O", 0.2183, 0.5114, 0.8927], ["O", 0.5392, 0.0782, 0.2928], ["O", 0.7165, 0.2141, 0.5867], ["O", 0.7349, 0.6153, 0.6918], ["O", 0.0236, 0.5276, 0.4987], ["O", 0.5205, 0.2693, 0.7146], ["O", 0.4938, 0.2166, 0.3804], ["O", 0.8398, 0.6467, 0.7984], ["Zr", 0.2711, 0.108, 0.391], ["Zr", 0.6273, 0.0202, 0.5364], ["O", 0.3261, 0.9576, 0.3722], ["O", 0.3792, 0.787, 0.8679], ["O", 0.3115, 0.3173, 0.5826], ["O", 0.412, 0.5884, 0.4974], ["O", 0.781, 0.4209, 0.4313], ["O", 0.6705, 0.2924, 0.8072], ["O", 0.2045, 0.436, 0.435], ["Ti", 0.0334, 0.1689, 0.7596], ["O", 0.2265, 0.2188, 0.4592], ["O", 0.7173, 0.1021, 0.3732], ["O", 0.9932, 0.278, 0.8161], ["O", 0.578, 0.9776, 0.7934], ["O", 0.4531, 0.6081, 0.3808], ["O", 0.8766, 0.6874, 0.4643], ["Zr", 0.0517, 0.5329, 0.6929], ["O", 0.2627, 0.0872, 0.6919], ["O", 0.8713, 0.1251, 0.7161], ["O", 0.83, 0.7144, 0.346], ["Zr", 0.7561, 0.8185, 0.5769], ["O", 0.2524, 0.6727, 0.4256], ["O", 0.9967, 0.3692, 0.6329], ["O", 0.6491, 0.1675, 0.4766], ["O", 0.0587, 0.8457, 0.7094], ["Ti", 0.3303, 0.2072, 0.5259], ["O", 0.2995, 0.5451, 0.5978], ["O", 0.3365, 0.3062, 0.3586], ["O", 0.883, 0.377, 0.3302], ["O", 0.7094, 0.9701, 0.6209], ["O", 0.6081, 0.1064, 0.6945], ["O", 0.6504, 0.6344, 0.5308], ["O", 0.145, 0.427, 0.7174], ["O", 0.1426, 0.2023, 0.695], ["O", 0.9226, 0.5043, 0.7583], ["O", 0.9603, 0.0706, 0.4184], ["Zr", 0.5757, 0.232, 0.6348], ["Zr", 0.5307, 0.0645, 0.4028], ["Zr", 0.8178, 0.5232, 0.3549], ["O", 0.2149, 0.2877, 0.7969], ["H", 0.8948, 0.3794, 0.2881], ["H", 0.4041, 0.4834, 0.2841], ["H", 0.2559, 0.106, 0.2605], ["H", 0.4445, 0.0388, 0.2834], ["H", 0.2781, 0.6076, 0.9], ["H", 0.9113, 0.2822, 0.8125], ["H", 0.0483, 0.5332, 0.9046], ["H", 0.4638, 0.8484, 0.8861]]}, "definitions": "The barrier for holes is the channel's valence edge less the insulator's, and that for electrons is the insulator's conduction edge less the channel's. By our own rule, the glass's valence edge passes over one filled level for every 20 anions, which in oxides usually puts it 0.2 to 0.7 eV under the highest, and with nitrogen can put it further. Its conduction edge passes over up to as many empty levels that are spread over fewer than ten atoms.", "run_times": ["r²SCAN and HSE06 on the channel in our DFT code, 2 runs (3 to 12 atoms): 10 to 58 s each on 16 vCPUs (AMD EPYC).", "melt, quench and vibrations of the glass with PET-MAD, 6 runs (99 atoms): 1,673 to 2,534 s each on 4 vCPUs (AMD EPYC, Intel Xeon).", "r²SCAN relaxation of the glass in our DFT code, 6 runs (99 atoms): 88 to 442 s each on 16 vCPUs (AMD EPYC, Intel Xeon).", "levels of the glass in our DFT code, once with HSE06 and twice with dielectric-dependent PBE0, 6 runs (99 atoms): 208 to 513 s each on 16 vCPUs (AMD EPYC, Intel Xeon).", "melt and quench of the film with PET-MAD, 16 runs (132 atoms): 1,542 to 2,679 s each on 4 vCPUs (AMD EPYC).", "relaxation of the sheet on the film with PET-MAD and D3, 16 runs (168 atoms): 608 to 863 s each on 4 vCPUs (AMD EPYC).", "r²SCAN+rVV10 relaxation of the stack in our DFT code, 16 runs (168 atoms): 90 to 227 s each on 16 vCPUs (AMD EPYC, Intel Xeon)."]}